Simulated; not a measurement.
{"formula": "Ca6IrAg5", "space_group": "Cmmm", "property": "orbital make-up of the electronic states", "method": {"name": "r²SCAN, with Löwdin's projections of the states", "program": "our DFT code", "known_error": "In our tests on 61 crystals, our DFT code and VASP agreed within 0.05 eV on a centre and 1 point on a share nine times in ten, but another choice of orbitals often changes a share by 10 to 60% of itself, and typically moves a centre by 0.1 eV, or by 0.3 for an early metal's d and 0.7 for a metal's p."}, "notes": ["Our DFT code projects the states on free atoms' orbitals, made orthogonal by Löwdin's method, and our own script averages over energy, so counts and shares are approximate.", "A shell's centre is the mean energy of the middle 80% of its filled states, over all its element's atoms, and its marks are the means around their 10% and 90% points. Its count includes its share of the bonds, so a formally empty shell has one too.", "Energies are from the Fermi level, and states are counted down to −12 eV. A shell may have gaps between its marks, so its centre is a mean and needn't be a level. Weight in a distant band can pull a mark far out, and the centre too.", "Densities of states are of both spins, and are converged to about 5%, except beside narrow peaks and in dips. Those at the Fermi level are averaged over about 0.1 eV, so beside a steep edge they take in its tail.", "The empty d shell of Ca is projected on for the shares, and not for the counts.", "The d shell of Ca is wide enough to take in part of the neighbours' states, so its weight at the Fermi level can be too high.", "These states are calculated without spin–orbit coupling, which would split Ir 5d."], "caution": "Some of these results are doubtful; see the notes after them.", "structure": {"cell": {"a": 5.11, "b": 15.352, "c": 7.315}, "sites": [["Ca", "4k", 0, 0, 0.2314], ["Ca", "8n", 0, 0.3426, 0.2407], ["Ir", "2b", 0.5, 0, 0], ["Ag", "2c", 0.5, 0, 0.5], ["Ag", "4i", 0, 0.1742, 0], ["Ag", "4j", 0, 0.1704, 0.5]], "relaxed_in": "r²SCAN", "starting_structure": "a calculated one from the Alexandria database"}, "values": {"filled_shells": {"Ir 5d": {"electrons_per_atom": 8.8, "centre_eV": -1.79, "lower_mark_eV": -2.4, "upper_mark_eV": -1.2}, "Ag 4d": {"electrons_per_atom": 9.9, "centre_eV": -5.13, "lower_mark_eV": -5.4, "upper_mark_eV": -4.8}}, "states_at_the_fermi_level_per_eV_per_atom": 0.6, "mean_states_per_eV_per_atom_in_ranges_from_the_fermi_level": {"−1.5 to 0 eV": 0.35, "−0.3 to 0 eV": 0.44, "0 to 0.3 eV": 0.71, "0 to 1.5 eV": 0.6}, "shares_at_the_fermi_level_percent": {"Ca 3d": 54, "Ir 5d": 3, "Ag 4d": 2, "the rest": 41}, "states_at_the_fermi_level_per_eV_per_atom_of_its_element": {"Ca 3d": 0.65, "Ir 5d": 0.25, "Ag 4d": 0.025}}, "ground_state": {"method": "r²SCAN", "program": "our DFT code", "energy_above_hull_meV_per_atom": 47, "magnetic_order": "none"}, "notes_on_the_results": {"notes": ["Within 1.5 eV of the Fermi level the density of states, per eV and atom and averaged over about 0.1 eV, is highest (0.73) at +0.20 eV. Within 1.5 eV of the Fermi level it is lowest (0.26) at −0.80 eV.", "The rest of the states lies in shells that aren't named, such as most elements' outer s, or in no orbital, as between the atoms. At the Fermi level it is so large that the named shells are a poor description. Most metals' empty p shells aren't projected on, so their neighbours' counts and shares take in part of that weight."]}, "run_times": {"this_property": ["Our DFT code, r²SCAN single point with density of states, 2 runs (12 atoms, 320 k-points, 1,764-point k-mesh for the density of states): 52 to 56 s each on 16 vCPUs (AMD EPYC).", "Of these, the runs added for the analysis of the shells (methods run: r²SCAN) used 14 vCPU-minutes.", "Of these, the runs added for the analysis of the Fermi level (methods run: r²SCAN) used 15 vCPU-minutes.", "A calculation may also rest on runs that weren't added for it."]}}